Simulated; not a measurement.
{"formula": "Rh2Zn2Ge", "space_group": "P4/mbm", "property": "orbital make-up of the electronic states", "method": {"name": "r²SCAN, with Löwdin's projections of the states", "program": "our DFT code", "known_error": "In our tests on 61 crystals, our DFT code and VASP agreed within 0.05 eV on a centre and 1 point on a share nine times in ten, but another choice of orbitals often changes a share by 10 to 60% of itself, and typically moves a centre by 0.1 eV, or by 0.3 for an early metal's d and 0.7 for a metal's p."}, "notes": ["Our DFT code projects the states on free atoms' orbitals, made orthogonal by Löwdin's method, and our own script averages over energy, so counts and shares are approximate.", "A shell's centre is the mean energy of the middle 80% of its filled states, over all its element's atoms, and its marks are the means around their 10% and 90% points. Its count includes its share of the bonds, so a formally empty shell has one too.", "In our tests against measurement (in arXiv:1505.05245 and arXiv:2007.11150), r²SCAN put the d states of Zn and Cd 1.6 to 3.2 eV too high.", "Energies are from the Fermi level, and states are counted down to −12 eV, or −17 for Zn 3d, Ge 4s and Ge 4p. A shell may have gaps between its marks, so its centre is a mean and needn't be a level. Weight in a distant band can pull a mark far out, and the centre too.", "Densities of states are of both spins, and are converged to about 5%, except beside narrow peaks and in dips. Those at the Fermi level are averaged over about 0.1 eV, so beside a steep edge they take in its tail.", "The rest of the states lies in shells that aren't named, such as most elements' outer s, or in no orbital, as between the atoms. Most metals' empty p shells aren't projected on, so their neighbours' counts and shares take in part of that weight."], "structure": {"cell": {"a": 6.237, "c": 3.858}, "sites": [["Rh", "4g", 0.1551, 0.6551, 0], ["Zn", "4h", 0.3527, 0.8527, 0.5], ["Ge", "2a", 0, 0, 0]], "relaxed_in": "r²SCAN", "starting_structure": "a calculated one from the Alexandria database"}, "values": {"filled_shells": {"Rh 4d": {"electrons_per_atom": 8.6, "centre_eV": -2.99, "lower_mark_eV": -5.5, "upper_mark_eV": -1.3}, "Zn 3d": {"electrons_per_atom": 10.0, "centre_eV": -7.43, "lower_mark_eV": -7.8, "upper_mark_eV": -6.8}, "Ge 4s": {"electrons_per_atom": 1.5, "centre_eV": -9.74, "lower_mark_eV": -11.0, "upper_mark_eV": -4.6}, "Ge 4p": {"electrons_per_atom": 2.9, "centre_eV": -4.5, "lower_mark_eV": -7.2, "upper_mark_eV": -1.4}}, "states_at_the_fermi_level_per_eV_per_atom": 0.42, "mean_states_per_eV_per_atom_in_ranges_from_the_fermi_level": {"−1.5 to 0 eV": 0.37, "−0.3 to 0 eV": 0.44, "0 to 0.3 eV": 0.36, "0 to 1.5 eV": 0.37}, "shares_at_the_fermi_level_percent": {"Rh 4d": 53, "Ge 4p": 19, "Ge 4s": 4, "Zn 3d": 1, "the rest": 24}, "states_at_the_fermi_level_per_eV_per_atom_of_its_element": {"Rh 4d": 0.55, "Zn 3d": 0.007, "Ge 4s": 0.078, "Ge 4p": 0.39}}, "ground_state": {"method": "r²SCAN", "program": "our DFT code", "energy_above_hull_meV_per_atom": 104, "magnetic_order": "none"}, "notes_on_the_results": {"notes": ["Within 1.5 eV of the Fermi level the density of states, per eV and atom and averaged over about 0.1 eV, is highest (1.16) at the lower end of that range. Within 1.5 eV of the Fermi level it is lowest (0.14) at −0.90 eV."]}, "run_times": {"this_property": ["Our DFT code, r²SCAN single point with density of states (10 atoms, 324 k-points, 2,057-point k-mesh for the density of states): 13 s on 16 vCPUs (AMD EPYC)."]}}